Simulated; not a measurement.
{"formula": "Sr8Co3N8", "space_group": "C2/m", "property": "effective masses", "method": {"name": "r²SCAN without spin–orbit coupling or phonons, as the bare bands' conductivity masses, averaged over each edge's carriers at 300 K", "program": "The DFT code and BoltzTraP2 26.3.1", "known_error": "Our tests don't cover masses that fail their checks, or that are from a gap under 0.1 eV."}, "notes": ["Values are capped at 50 mₑ. A heavier mass is only rough, and the interpolation's noise can make it far too light.", "The remaining notes are on the crystal's structure and ground state.", "r²SCAN can choose the wrong magnetic order, or give one to a crystal that really has none."], "caution": "Some of these results are doubtful; see the notes after them.", "structure": {"cell": {"a": 18.733, "b": 5.272, "c": 7.509, "beta": 105.66}, "sites": [["Sr", "4i", 0.0958, 0, 0.4567], ["Sr", "4i", 0.171, 0, 0.9786], ["Sr", "4i", 0.2998, 0, 0.6847], ["Sr", "4i", 0.4668, 0, 0.2394], ["Co", "2a", 0, 0, 0], ["Co", "4i", 0.3124, 0, 0.2948], ["N", "4i", 0.0263, 0, 0.79], ["N", "4i", 0.221, 0, 0.3333], ["N", "4i", 0.3214, 0, 0.064], ["N", "4i", 0.3945, 0, 0.4917]], "relaxed_in": "r²SCAN", "starting_structure": "a calculated one from the Materials Project"}, "values": {"electron_mass_mₑ": null, "hole_mass_mₑ": null}, "ground_state": {"method": "r²SCAN", "program": "dft", "energy_above_hull_meV_per_atom": 0, "magnetic_order": "antiferromagnetic"}, "notes_on_the_results": {"notes": ["Carrier masses, by BoltzTraP2 on the DFT code's bands in r²SCAN without spin–orbit coupling, whose gap is 0.10 eV. They are averaged over the carriers in all of a band edge's valleys at 300 K, with one relaxation time, and over magnetic domains. The figures in these notes are only a guide, and aren't given as values.", "Electrons: 12.2 mₑ at 3° from the normal to the bc plane, 36.7 at 3° from c and 63 along b, with a harmonic mean of 24.0. Their density-of-states mass, with all bands and valleys, is 11.3 mₑ. At the edge's own wavevector, the next band of its spin lies 0.72 eV higher. Among the states within 0.1 eV of the edge, that vertical distance falls to about 0.60 eV.", "Holes: 2.96 mₑ at 30° from the normal to the ab plane, 4.40 at 11° from [10−1] and 9.04 along b, with a harmonic mean of 4.44. Their density-of-states mass, with all bands and valleys, is 6.77 mₑ. At the edge's own wavevector, the next band of its spin lies 0.23 eV lower. Among the states within 0.1 eV of the edge, that vertical distance falls to about 0.03 eV.", "The magnetic cell is twice as large as the crystal's primitive cell. That folds the bands, so the next band can be the same one, brought from another wavevector.", "With a gap under 0.1 eV the masses are unsure, since a slight error in the levels could close it, or change a light mass greatly.", "The remaining notes are on the crystal's structure and ground state.", "Calculated moments can open a gap as narrow as this crystal's in one that is really a metal, as r²SCAN's do in TaSe₂, though a real gap may also be wider."]}, "run_times": {"this_property": ["r²SCAN single point with band energies, 6 runs (38 atoms, 60 k-points, spin-polarised): from 56 s (bands at 2 k-points) to 6.4 min (bands at 320 k-points) on 16 vCPUs (AMD EPYC), summing to 22 min.", "BoltzTraP2, band interpolation and Boltzmann transport (38 atoms, 10 bands, 569 irreducible k-points): 5 s on 4 vCPUs (Intel Xeon).", "Together these used 5.9 vCPU-hours."]}}